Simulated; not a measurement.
{"formula": "K2TlCuBr4", "space_group": "Cmcm", "property": "orbital make-up of the electronic states", "method": {"name": "r²SCAN+rVV10, with Löwdin's projections of the states", "program": "our DFT code", "known_error": "In our tests on 61 crystals, our DFT code and VASP agreed within 0.05 eV on a centre and 1 point on a share nine times in ten, but another choice of orbitals often changes a share by 10 to 60% of itself, and typically moves a centre by 0.1 eV, or by 0.3 for an early metal's d and 0.7 for a metal's p."}, "notes": ["Our DFT code projects the states on free atoms' orbitals, made orthogonal by Löwdin's method, and our own script averages over energy, so counts and shares are approximate.", "A shell's centre is the mean energy of the middle 80% of its filled states, over all its element's atoms, and its marks are the means around their 10% and 90% points. Its count includes its share of the bonds, so a formally empty shell has one too.", "Energies are from the valence-band top, and states are counted down to −12 eV, or −17 for K 3p, Tl 6s, Tl 6p and Br 4p. A shell may have gaps between its marks, so its centre is a mean and needn't be a level. Weight in a distant band can pull a mark far out, and the centre too.", "The shares of the highest filled and the lowest empty state are means over any states that are degenerate with them. Those within 0.3 eV can differ, since a flatter band nearby can outweigh that state.", "These states are calculated without spin–orbit coupling, which would split Br 4p and Tl 6p.", "The remaining notes are on the crystal's structure and ground state.", "r²SCAN binds monovalent Cu in halides too weakly against divalent Cu and the metal, by 0.3 to 0.5 eV for each Cu atom in our tests against measurement. So it makes the real CuCl, CuBr and CuI unstable, and halides with less Cu too stable.", "r²SCAN+rVV10 puts Cu's and Ag's filled d levels too high, so such a compound's gap is typically 1 to 2 eV too narrow, and can close.", "With spin–orbit coupling a gap in r²SCAN+rVV10 is usually too narrow, so it needn't be nearer the real one than the gap without."], "caution": "Some of these results are doubtful; see the notes after them.", "structure": {"cell": {"a": 4.339, "b": 14.549, "c": 16.06}, "sites": [["K", "8f", 0, 0.3617, 0.0572], ["Tl", "4c", 0, 0.1012, 0.25], ["Cu", "4c", 0, 0.8247, 0.25], ["Br", "4a", 0, 0, 0], ["Br", "4c", 0, 0.4136, 0.25], ["Br", "8f", 0, 0.2825, 0.6316]], "relaxed_in": "r²SCAN+rVV10", "starting_structure": "a calculated one from the Alexandria database"}, "values": {"filled_shells": {"K 3p": {"electrons_per_atom": 6.0, "centre_eV": -13.17, "lower_mark_eV": -13.4, "upper_mark_eV": -13.0}, "Tl 6s": {"electrons_per_atom": 2.0, "centre_eV": -4.74, "lower_mark_eV": -5.7, "upper_mark_eV": -2.1}, "Tl 6p": {"electrons_per_atom": 0.8, "centre_eV": null, "lower_mark_eV": null, "upper_mark_eV": -1.7}, "Cu 3d": {"electrons_per_atom": 9.9, "centre_eV": -0.59, "lower_mark_eV": -2.5, "upper_mark_eV": -0.1}, "Br 4p": {"electrons_per_atom": 5.6, "centre_eV": -2.74, "lower_mark_eV": -4.2, "upper_mark_eV": -1.4}}, "shares_within_0.3_eV_of_the_valence_band_top_percent": {"Cu 3d": 77, "Br 4p": 20, "the rest": 2}, "shares_within_0.3_eV_of_the_conduction_band_bottom_percent": {"Tl 6p": 47, "Br 4p": 9, "Tl 6s": 1, "Cu 3d": 1, "the rest": 42}, "shares_of_the_highest_filled_state_percent": {"Cu 3d": 74, "Br 4p": 24, "Tl 6s": 1, "the rest": 2}, "shares_of_the_lowest_empty_state_percent": {"Tl 6p": 43, "Br 4p": 11, "Cu 3d": 1, "the rest": 46}}, "ground_state": {"method": "r²SCAN+rVV10", "program": "our DFT code", "energy_above_hull_meV_per_atom": 52, "magnetic_order": "none"}, "notes_on_the_results": {"notes": ["Part of Tl 6p lies far down, among the s bands, which pull its lower mark down to −15.2 eV, and can pull its centre too, which comes out at −4.89 eV, so neither is given as a value.", "The highest energy at which K 3p holds most of the states is −12.86 eV, and the next band begins 1.60 eV above that.", "The rest of the states lies in shells that aren't named, such as most elements' outer s, or in no orbital, as between the atoms. At the conduction-band bottom it is so large that the named shells are a poor description. Most metals' empty p shells aren't projected on, so their neighbours' counts and shares take in part of that weight."]}, "run_times": {"this_property": ["Our DFT code, r²SCAN+rVV10 single point with density of states (16 atoms, 108 k-points, 676-point k-mesh for the density of states): 52 s on 16 vCPUs (Intel Xeon)."]}}